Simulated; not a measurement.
{"formula": "CsCaCl3", "space_group": "Pm-3m", "property": "relaxed structure and ground state", "method": {"name": "revPBE+D3", "program": "dft", "in_general": "The crystal is relaxed with density functional theory in a plane-wave PAW code, using revPBE+D3, with spin. That is revPBE, a GGA functional, with the D3(BJ) correction for dispersion forces. DFT starts from a learned potential's guess (PET-MAD or PET-OMat) where that lies near the starting structure, and from the starting structure too where the guess goes far. A few collinear magnetic orders are tried wherever a moment survives, and the relaxation keeps the starting symmetry unless such an order lowers it. All this is at 0 K, for perfectly ordered crystals, without zero-point energy, spin–orbit coupling or a Hubbard U."}, "structure": {"cell": {"a": 5.431}, "sites": [["Cs", "1a", 0, 0, 0], ["Ca", "1b", 0.5, 0.5, 0.5], ["Cl", "3c", 0, 0.5, 0.5]], "relaxed_in": "revPBE+D3", "starting_structure": "the ideal cubic perovskite, at the Materials Project's calculated volume", "before_relaxation": {"space_group": "Pm-3m", "cell": {"a": 5.418}, "sites": [["Cs", "1a", 0, 0, 0], ["Ca", "1b", 0.5, 0.5, 0.5], ["Cl", "3c", 0, 0.5, 0.5]]}}, "values": {"volume_Å3_per_atom": 32.04, "density_g_per_cm3": 2.9, "formation_energy_eV_per_atom": -2.48, "band_gap_eV": 5.68, "least_direct_gap_eV": 5.89, "magnetic_order": "none"}, "notes_on_the_results": {"notes": ["Relaxed CsCaCl₃: space group Pm-3m, 5 atoms in the primitive cell, 32.04 Å³ per atom, 2.90 g/cm³", "Neighbours: Cs has 12 Cl at 3.84 Å [CsCl₁₂ cuboctahedron]. Ca has 6 Cl at 2.72 Å [CaCl₆ octahedron]. Cl has 2 Ca at 2.72 Å (180° apart) and 4 Cs at 3.84 Å.", "Formation energy: −2.480 eV per atom, from bcc Cs (space group Im-3m), fcc Ca (space group Fm-3m) and Cl₂ molecules.", "Magnetism: no moments survive from a start with parallel spins.", "Band gap (revPBE+D3): 5.68 eV, indirect, from R to Γ. The least direct gap is 5.89 eV, at Γ."]}, "run_times": {"this_calculation": ["The learned potential PET-MAD, first guess at the structure, which DFT may not use (5 atoms): 10 s on 4 vCPUs (AMD EPYC).", "revPBE+D3 single point, 2 runs (5 atoms): 4 s (256 k-points) and 9 s (54 k-points, spin-polarised) on 4 vCPUs (AMD EPYC).", "revPBE+D3 relaxation (5 atoms, 54 k-points, 4 steps): 4 s on 4 vCPUs (AMD EPYC).", "revPBE+D3 single point with band energies, 2 runs (5 atoms, 54 k-points): 5 s (bands at 36 k-points) and 7 s (bands at 10 k-points) on 4 vCPUs (AMD EPYC).", "s-dftd3, D3 dispersion energies at several volumes (5 atoms): 1 s on 4 vCPUs (AMD EPYC).", "Together these used 2.7 vCPU-minutes."]}}